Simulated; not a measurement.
{"formula": "C28H32ClCuN8S4", "space_group": "I-4", "property": "effective masses", "method": {"name": "r²SCAN+rVV10 without spin–orbit coupling or phonons, as the bare bands' conductivity masses, averaged over each edge's carriers at 300 K", "program": "The DFT code and BoltzTraP2 26.3.1"}, "notes": ["A carrier's mass is the harmonic mean over directions.", "The distance to the next band is the least at one k-point, among the states within 0.1 eV of the edge.", "A density-of-states mass gives the effective density of states at 300 K, and can lie under the conductivity mass where a band isn't parabolic.", "Coordinates of k are in the reciprocal axes of the conventional cell.", "The remaining notes are on the crystal's structure and ground state.", "r²SCAN+rVV10 puts Cu's and Ag's filled d levels too high, so such a compound's gap is typically 0.6 to 1.1 eV too narrow, and can close."], "values": {"electron_mass_mₑ": 10, "electron_masses_by_direction_mₑ": {"in the ab plane": 15, "along c": 6.4}, "electron_density_of_states_mass_mₑ": 7.2, "effective_density_of_conduction_states_at_300_K_per_cm3": 4.8e+20, "conduction_bottom_at": "near k = (0, 0, 0.61)", "distance_to_the_next_conduction_band_eV": 0.03, "hole_mass_mₑ": 29, "hole_masses_by_direction_mₑ": {"in the ab plane": 32, "along c": 24}, "hole_density_of_states_mass_mₑ": 8.6, "effective_density_of_valence_states_at_300_K_per_cm3": 6.4e+20, "valence_top_at": "Γ", "distance_to_the_next_valence_band_eV": 0.07}, "structure": {"cell": {"a": 11.252, "c": 12.673}, "sites": [["N", "8g", 0.0558, 0.1465, 0.7885], ["N", "8g", 0.1337, 0.7414, 0.2421], ["H", "8g", 0.0134, 0.8908, 0.8292], ["H", "8g", 0.0481, 0.628, 0.4348], ["H", "8g", 0.0551, 0.6152, 0.9523], ["H", "8g", 0.0907, 0.6624, 0.2309], ["H", "8g", 0.1153, 0.9094, 0.6567], ["H", "8g", 0.1674, 0.8041, 0.4926], ["H", "8g", 0.1915, 0.7472, 0.3028], ["H", "8g", 0.1576, 0.3481, 0.7187], ["Cu", "2a", 0, 0, 0], ["C", "8g", 0.0278, 0.6736, 0.508], ["C", "8g", 0.0276, 0.2101, 0.6955], ["C", "8g", 0.0658, 0.8311, 0.6329], ["C", "8g", 0.0642, 0.3679, 0.5716], ["C", "8g", 0.094, 0.7718, 0.54], ["C", "8g", 0.1002, 0.8368, 0.1885], ["C", "8g", 0.0905, 0.3118, 0.6664], ["S", "8g", 0.0054, 0.1755, 0.0914], ["Cl", "2c", 0, 0.5, 0.25]], "relaxed_in": "r²SCAN+rVV10", "starting_structure": "a measured one from the Crystallography Open Database"}, "ground_state": {"method": "r²SCAN+rVV10", "program": "dft", "energy_above_hull_meV_per_atom": 162, "magnetic_order": "none"}, "notes_on_the_results": {"notes": ["The remaining notes are on the crystal's structure and ground state.", "Its volume ends 5% smaller than in the measured structure from which it began. The calculation leaves out thermal and zero-point expansion."], "on_the_method": {"known_error": "We have no test on crystals of molecules or on bands as narrow as its electrons' and holes', whose masses depend strongly on the functional, and whose real carriers often hop as small polarons."}}, "run_times": {"this_property": ["r²SCAN+rVV10 single point with band energies, 6 runs (74 atoms, 16 k-points): from 15 s (bands at 1 k-point) to 8.9 min (bands at 320 k-points) on 16 vCPUs, summing to 20 min.", "BoltzTraP2, band interpolation and Boltzmann transport (74 atoms, 9 bands, 82 irreducible k-points): 3 s on 4 vCPUs (AMD EPYC).", "Together these used 5.4 vCPU-hours."]}}